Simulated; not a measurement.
{"formula": "BaSr2PbCl8", "space_group": "Pmmm", "property": "refractive index and optical absorption", "method": {"name": "r²SCAN+rVV10 by independent particles, moved to HSE06's gap, without excitons, local fields, phonons or spin–orbit coupling", "program": "dft", "known_error": "In our tests on 54 crystals with direct gaps over 1.2 eV, it missed the refractive index measured below the gap by 3% on average, while Abbe numbers were about a quarter too high, and absorption near the edge was often only half the measured."}, "notes": ["If p, d or f levels of Pb form a band edge, spin–orbit coupling mixes them, which can shrink the spread between polarisations.", "The onsets share the error of HSE06's gap. In our tests on ten halides of Tl or Pb, HSE06 without spin–orbit coupling missed the measured gap by 0.3 eV on average, either way.", "In our tests on five halides of Tl or Pb, HSE06's gap with the coupling was 0.4 to 1.0 eV narrower than the measured one.", "Coordinates of k are in the reciprocal axes of the conventional cell.", "The remaining notes are on the crystal's structure and ground state.", "Without spin–orbit coupling, the gap in r²SCAN+rVV10 of a halide of Tl or Pb is typically about 10% too narrow.", "With spin–orbit coupling a gap in r²SCAN+rVV10 is usually too narrow, so it needn't be nearer the real one than the gap without."], "caution": "Some of these results are doubtful; see the notes after them.", "values": {"refractive_index_at_long_wavelengths": 1.81, "electronic_permittivity": 3.28, "refractive_index_at_589_nm": 1.85, "refractive_index_at_589_nm_by_polarisation": {"along a": 1.84, "along b": 1.85, "along c": 1.84}, "birefringence_at_long_wavelengths": 0.007, "birefringence_at_589_nm": 0.008, "abbe_number": 33, "onset_of_direct_absorption_at_1_per_μm_eV": 5.45, "onset_above_band_gap_eV": 0.02, "onset_of_direct_absorption_at_10_per_μm_eV": 5.9, "direct_absorption_at_589_nm_per_μm": 0, "efficiency_of_an_ideal_solar_cell_0.5_μm_thick_by_direct_absorption_percent": 0.0}, "structure": {"cell": {"a": 4.99, "b": 7.051, "c": 9.909}, "sites": [["Ba", "1a", 0, 0, 0], ["Sr", "2t", 0.5, 0.5, 0.255], ["Pb", "1c", 0, 0, 0.5], ["Cl", "2o", 0.5, 0.262, 0], ["Cl", "2p", 0.5, 0.2476, 0.5], ["Cl", "4u", 0, 0.2562, 0.2579]], "relaxed_in": "r²SCAN+rVV10", "starting_structure": "a calculated one from the Alexandria database"}, "ground_state": {"method": "r²SCAN+rVV10", "program": "dft", "energy_above_hull_meV_per_atom": 23, "magnetic_order": "none"}, "notes_on_the_results": {"notes": ["Every transition is moved up by 0.64 eV, which makes the least direct gap 5.43 eV, as in HSE06. That is also its band gap.", "The transition across r²SCAN+rVV10's least direct gap, at the zone-boundary point k = (0, 0.5, 0.5), is allowed: its Kane energy 2|p|²/m is 1.36 eV, as a mean over polarisations (0.00 along a, 4.1 along b and 0.00 along c).", "Some polarisation reaches 1 per μm at 5.43 eV, and at 5.87 eV all of them do, a spread of 0.44 eV. By axis, it is first reached at 5.87 eV along a, 5.43 eV along b and 5.80 eV along c.", "Up to 12 eV, the mean ε₂, smoothed by 0.1 eV, has peaks of 6.4 at 6.2 eV, 3.4 at 7.8 eV and 4.5 at 9.3 eV.", "Spin–orbit coupling, which is left out, narrows the least direct gap by 0.78 eV, and may move the onsets by as much."]}, "run_times": {"this_property": ["HSE06 single point with band energies (12 atoms, 16 k-points, bands at 6 k-points): 15 s on 16 vCPUs (Intel Xeon).", "r²SCAN+rVV10 single point with independent-particle optics (12 atoms, 48 k-points, 24-point k-mesh for the optics, 127 bands, k·p interpolation between the k-points): 45 s on 4 vCPUs (AMD EPYC).", "r²SCAN+rVV10 single point with independent-particle optics (12 atoms, 48 k-points, 1 k-point for the optics, 50 empty bands): 20 s on 4 vCPUs (AMD EPYC).", "Together these used 8.3 vCPU-minutes."]}}